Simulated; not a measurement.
{"formula": "LaGa", "space_group": "Cmcm", "property": "surface energy and work function", "of": {"face": "(1 1 0)", "termination": "La, with Ga at 1.25 Å beneath it as cut"}, "method": {"name": "r²SCAN on a slab", "program": "dft", "known_error": "In our r²SCAN tests on four faces of Fe and Ni, work functions were 0.25 to 1.0 eV too low, and Fe's mean surface energy matched measurement; other magnets' are untested."}, "notes": ["The slab was started in the crystal's magnetic order, and no other was tried at the face.", "The surface stress is rough: in our test on one face of a metal, it went from 0.8 to 1.9 N/m with the mesh and the thickness.", "The cut breaks 22.8 La–Ga (3.24 to 3.30 Å) and 15.2 La–La (3.83 to 4.04 Å) bonds per nm², for the two new faces together.", "The slab is bare and stoichiometric. A learned potential (PET-OMat) chose its cut and starting positions, from which r²SCAN relaxed it. A reconstruction may have been missed, and no other thickness was tried."], "caution": "The crystal's structure or ground state is in some doubt; see the notes after the results.", "values": {"surface_energy_J_per_m2": 1.15, "work_function_eV": 2.21, "tensile_surface_stress_averaged_over_directions_N_per_m": 0.3, "outer_atoms_move_out_from_slab_middle_A": {"La": -0.34}}, "structure": {"cell": {"a": 4.599, "b": 11.481, "c": 4.249}, "sites": [["La", "4c", 0, 0.1389, 0.25], ["Ga", "4c", 0, 0.4328, 0.25]], "relaxed_in": "r²SCAN", "starting_structure": "a calculated one from the Materials Project", "slab": {"atoms": 12, "thickness_A": 12.8, "surface_cell": {"a": 4.25, "b": 6.18, "gamma": 90.0}}}, "ground_state": {"method": "r²SCAN", "program": "dft", "energy_above_hull_meV_per_atom": 0, "magnetic_order": "ferromagnetic", "kind_of_order_is_decided_in_this_method": false}, "notes_on_the_results": {"notes": ["The remaining notes are on the crystal's structure and ground state.", "Learned potentials relaxed some other structures of this formula and put them higher, and DFT didn't calculate them, so one may still be lower.", "DFT often gives a metal weak moments that the real one lacks, so this one's may not be real."]}, "run_times": {"this_property": ["The learned potential PET-OMat, first guess at the structure, which DFT may not use (4 atoms): 10 s on 4 vCPUs (AMD EPYC).", "The learned potential PET-OMat, screening and relaxations of candidate slabs, 3 runs (at most 96 atoms): from 25 s (1 face) to 91 s (12 faces) on 16 vCPUs (AMD EPYC), summing to 2.5 min.", "r²SCAN relaxation in a fixed cell, 3 runs (12 atoms, spin-polarised, cell with vacuum): from 43 s (72 k-points, 4 steps) to 55 s (54 k-points, 5 steps) on 16 vCPUs (AMD EPYC), summing to 2.5 min.", "r²SCAN single point, 6 runs (spin-polarised): from 21 s (4 atoms, 1,872 k-points) to 73 s (12 atoms, 144 k-points, cell with vacuum) on 16 vCPUs (AMD EPYC), summing to 4.8 min.", "Together these used 2.6 vCPU-hours.", "These runs were for 3 cuts of its faces together."]}}